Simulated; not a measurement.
{"formula": "SrLaAuZn", "space_group": "F-43m", "property": "Bader charges", "method": {"name": "r²SCAN, with Bader's analysis of the density", "program": "our DFT code", "known_error": "In our tests on over 100 crystals, our DFT code's and VASP's mean charges of an element differed by 0.01 e in the median, and by about 0.3 e at most, in perchlorates, where our DFT code's match a calculation with all the electrons."}, "notes": ["A Bader charge is not an oxidation state: in a salt it's usually smaller, and in an alloy it also counts how the atoms share the space.", "Our own script averages the atoms' charges, and gives any maximum of the density on a bond between two like atoms of a non-metal or metalloid to those atoms.", "Electrons between the atoms, as in an electride, count as an atom's unless the density has a maximum there.", "The values leave out spin–orbit coupling."], "values": {"mean_charges_e": {"Sr": 1.3, "La": 1.35, "Au": -1.66, "Zn": -0.98}, "mean_basin_volumes_Å3": {"Sr": 19.3, "La": 25.3, "Au": 35.5, "Zn": 28.6}}, "structure": {"cell": {"a": 7.574}, "sites": [["Sr", "4a", 0, 0, 0], ["La", "4b", 0.5, 0.5, 0.5], ["Au", "4c", 0.25, 0.25, 0.25], ["Zn", "4d", 0.75, 0.75, 0.75]], "relaxed_in": "r²SCAN", "starting_structure": "a calculated one from the Alexandria database"}, "ground_state": {"method": "r²SCAN", "program": "our DFT code", "energy_above_hull_meV_per_atom": 81, "magnetic_order": "none"}, "run_times": {"this_property": ["Our DFT code, r²SCAN single point with Bader charges (4 atoms, 2,000 k-points): 19 s on 4 vCPUs (Intel Xeon)."]}}